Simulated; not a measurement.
{"formula": "TlLaMgTe3", "space_group": "Cmcm", "property": "relaxed structure and formation energy", "method": {"name": "r²SCAN+rVV10", "program": "our DFT code"}, "notes": ["A learned potential took the relaxation's first steps, and DFT finished it. No distortion of lower symmetry was looked for, except any that an order of spins or orbitals brings, so the crystal may be unstable against one.", "The values with spin–orbit coupling rest on a further run, with no atom moved. All the others leave it out. In our tests on six compounds, our DFT code and VASP differed by 0.01 eV per atom on average in the coupling's effect on the formation energy.", "The hull is built from a list of measured and predicted phases of these elements, in the same method. Most of those were relaxed by a learned potential and then loosely by DFT, which in a few left the potential's cell as it was.", "Without spin–orbit coupling, which lowers free atoms of Tl, Pb, Bi and Po, the cohesive energy is too high.", "A label such as Te1 counts that element's sites, in the structure's order.", "Our list of phases has no other structure of this formula, so none was compared.", "The gap in r²SCAN+rVV10 is typically 20 to 30% too narrow, by our tests.", "With spin–orbit coupling a gap in r²SCAN+rVV10 is usually too narrow, so it needn't be nearer the real one than the gap without."], "structure": {"cell": {"a": 4.615, "b": 14.968, "c": 12.25}, "sites": [["Tl", "4c", 0, 0.2441, 0.25], ["La", "4a", 0, 0, 0], ["Mg", "4c", 0, 0.5345, 0.25], ["Te", "4c", 0, 0.9238, 0.25], ["Te", "8f", 0, 0.3596, 0.5653]], "relaxed_in": "r²SCAN+rVV10", "before_relaxation": {"source": "a calculated one from the Open Quantum Materials Database", "space_group": "Cmcm", "cell": {"a": 4.608, "b": 15.334, "c": 12.268}, "sites": [["Tl", "4c", 0, 0.242, 0.25], ["La", "4a", 0, 0, 0], ["Mg", "4c", 0, 0.5339, 0.25], ["Te", "4c", 0, 0.9238, 0.25], ["Te", "8f", 0, 0.3619, 0.5649]]}}, "values": {"formation_energy_eV_per_atom": -1.175, "energy_above_hull_meV_per_atom": 48, "cohesive_energy_eV_per_atom": 3.83, "band_gap_eV": 1.9, "gap_is_direct": false, "least_direct_gap_eV": 2.03, "density_g_per_cm3": 5.89, "volume_Å3_per_atom": 35.26, "magnetic_order": "none", "formation_energy_with_spin_orbit_eV_per_atom": -1.145, "band_gap_with_spin_orbit_eV": 1.76, "least_direct_gap_with_spin_orbit_eV": 1.89, "dimensions_of_bonding": 3, "is_polar": false, "nearest_neighbours_Å": {"Mg–Te": 2.76, "La–Te": 3.22, "Tl–Te": 3.54}, "neighbours": {"Tl": "8 Te (2 at 3.54, 4 at 3.59 and 2 at 4.23 Å) and 2 Mg at 3.89 Å [1 more Te at 4.79 Å]", "La": "6 Te (4 at 3.22 and 2 at 3.27 Å) [LaTe₆ octahedron]", "Mg": "4 Te (2 at 2.76 and 2 at 2.84 Å) [MgTe₄ tetrahedron]", "Te1": "2 Mg at 2.84 Å (109° apart), 2 La at 3.27 Å and 2 Tl at 3.54 Å", "Te2": "1 Mg at 2.76 Å, 2 La at 3.22 Å and 3 Tl (2 at 3.59 and 1 at 4.23 Å)"}, "shortest_distances_of_other_pairs_Å": {"La–Mg": 3.87}, "lowest_mixture_of_other_formulas": [{"formula": "TlLaTe2", "space_group": "R-3m", "share_of_atoms": 0.667, "formation_energy_eV_per_atom": -1.321, "structure_is_by_analogy": true}, {"formula": "MgTe", "space_group": "P6_3mc", "share_of_atoms": 0.333, "formation_energy_eV_per_atom": -1.029, "structure_is_from": "the Materials Project"}], "energy_above_that_mixture_meV_per_atom": 48}, "notes_on_the_results": {"notes": ["Through its 8 Te, Tl shares faces with 2 Tl, edges with 4 Tl, 6 La and 3 Mg, and corners with 4 La and 4 Mg. Through its 6 Te, La shares edges with 6 Tl, 2 La and 4 Mg, and corners with 4 Tl and 2 La (La–Te–La 139°). Through its 4 Te, Mg shares edges with 3 Tl and 4 La, and corners with 4 Tl and 2 Mg (Mg–Te–Mg 109°).", "The formation energy is relative to hcp Tl, double hcp La, hcp Mg and trigonal Te.", "No moments survive from a start with parallel spins.", "The band gap is indirect, from a point near k = (0, 0.5, 0) to the zone-boundary point k = (0, 1, 0). At their nearest, the two edges' k-points lie 0.21 Å⁻¹ apart. The least direct gap lies at a point near k = (0, 0.67, 0). Here k is in the reciprocal axes of the conventional cell."], "on_the_method": {"known_error": "On compounds with a large volume per atom in our tests, it missed measured formation enthalpies by 0.06 eV per atom and volumes by 1.7% on average. Its competing phases and elements may have used any of our builds. Put on one zero, their energies agreed within 0.13 meV per atom in nine of ten, but about one magnetic run in fifty ended in another state."}}, "run_times": {"relaxation_and_ground_state": ["The learned potential PET-MAD, first guess at the structure, which DFT may not use (12 atoms): 14 s on 4 vCPUs (AMD EPYC).", "Our DFT code, r²SCAN+rVV10 single point, 2 runs (12 atoms): 20 s (20 k-points) and 29 s (24 k-points, spin-polarised) on 4 vCPUs (Intel Xeon).", "Our DFT code, r²SCAN+rVV10 relaxation (12 atoms, 24 k-points, 6 steps): 63 s on 4 vCPUs (Intel Xeon).", "Our DFT code, r²SCAN+rVV10 relaxation (12 atoms, 96 k-points, 3 steps): 21 s on 16 vCPUs (Intel Xeon).", "Our DFT code, r²SCAN+rVV10 single point with band energies (12 atoms, 24 k-points, bands at 49 k-points): 18 s on 16 vCPUs (Intel Xeon).", "Our DFT code, r²SCAN+rVV10 single point with band energies, 2 runs (12 atoms, 24 k-points): 15 s (bands at 7 k-points) and 58 s (bands at 22 k-points) on 4 vCPUs (Intel Xeon).", "Our DFT code, r²SCAN+rVV10+SOC single point with band energies, 2 runs (12 atoms, 20 k-points): 18 s (bands at 10 k-points) and 32 s (with a search for the band edges over many further k-points) on 16 vCPUs (Intel Xeon).", "Together these used 37 vCPU-minutes."]}}